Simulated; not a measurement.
{"formula": "SrGeV2O8", "space_group": "P-3", "property": "effective masses", "method": {"name": "r²SCAN without spin–orbit coupling or phonons, as the bare bands' conductivity masses, averaged over each edge's carriers at 300 K", "program": "The DFT code and BoltzTraP2 26.3.1"}, "notes": ["A carrier's mass is the harmonic mean over directions.", "The distance to the next band is the least at one k-point, among the states within 0.1 eV of the edge.", "Coordinates of k are in the reciprocal axes of the conventional cell.", "The remaining notes are on the crystal's structure and ground state.", "In our tests on thirteen oxides of pentavalent V, the gap in r²SCAN was from 13% narrower than the measured one to 30% wider, and more often wider."], "caution": "Some of these results are doubtful; see the notes after them.", "values": {"electron_mass_mₑ": 4.0, "electron_masses_by_direction_mₑ": {"in the ab plane": 3.6, "along c": 5.3}, "electron_density_of_states_mass_mₑ": 5.7, "effective_density_of_conduction_states_at_300_K_per_cm3": 3.4e+20, "conduction_bottom_at": "near k = (0.64, −0.32, 0.24)", "distance_to_the_next_conduction_band_eV": 0.26, "hole_mass_mₑ": 3.1, "hole_masses_by_direction_mₑ": {"in the ab plane": 3.0, "along c": 3.3}, "hole_density_of_states_mass_mₑ": 9.1, "effective_density_of_valence_states_at_300_K_per_cm3": 6.8e+20, "valence_top_at": "M", "distance_to_the_next_valence_band_eV": 0.0}, "structure": {"cell": {"a": 5.257, "c": 6.795}, "sites": [["Sr", "1a", 0, 0, 0], ["Ge", "1b", 0, 0, 0.5], ["V", "2d", "1/3", "2/3", 0.2613], ["O", "2d", "1/3", "2/3", 0.0199], ["O", "6g", 0.0802, 0.3123, 0.3315]], "relaxed_in": "r²SCAN", "starting_structure": "a calculated one from the Alexandria database"}, "ground_state": {"method": "r²SCAN", "program": "dft", "energy_above_hull_meV_per_atom": 27, "magnetic_order": "none"}, "notes_on_the_results": {"notes": ["The remaining notes are on the crystal's structure and ground state.", "The crystal lies 27 meV per atom above another structure of this formula, one built by analogy with a form of SrGeP₂O₈, in space group C2/c."], "on_the_method": {"known_error": "We have no test on bands as narrow as its electrons' and holes', whose masses depend strongly on the functional, and whose real carriers often hop as small polarons."}}, "run_times": {"this_property": ["r²SCAN single point with band energies, 2 runs (12 atoms, 72 k-points): 8 s (bands at 1 k-point) and 12 s (bands at 68 k-points) on 4 vCPUs (AMD EPYC).", "r²SCAN single point with band energies, 4 runs (12 atoms, 72 k-points): from 6 s (bands at 288 k-points) to 11 s (bands at 320 k-points) on 16 vCPUs (AMD EPYC), summing to 32 s.", "BoltzTraP2, band interpolation and Boltzmann transport (12 atoms, 8 bands, 542 irreducible k-points): 11 s on 4 vCPUs (AMD EPYC).", "Together these used 11 vCPU-minutes."]}}